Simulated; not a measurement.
{"formula": "Sn4SbP2", "space_group": "R-3m", "property": "electric field gradients and quadrupole couplings", "method": {"name": "r²SCAN+rVV10", "program": "dft", "known_error": "In our tests on 74 crystals, 83 quadrupole couplings of various elements lay typically 10% from the measured ones, and within 25% four times in five, though small ones can be far off."}, "notes": ["The gradients are for atoms at rest. Vzz is the tensor's principal value of largest size. A coupling is the size of eQVzz/h, for the isotope's tabulated quadrupole moment Q (Stone, IAEA, INDC(NDS)-0833, 2021). A site's number counts its element's sites in the structure's order.", "Spin–orbit coupling is left out, which can move the gradients at and beside Sn and Sb. In our tests it moved some heavy elements' by next to nothing, and Bi's in Bi₂Se₃ by over half."], "caution": "Some of these results are doubtful; see the notes after them.", "structure": {"cell": {"a": 4.088, "c": 36.157}, "sites": [["Sn", "6c", 0, 0, 0.1356], ["Sn", "6c", 0, 0, 0.2827], ["Sb", "3a", 0, 0, 0], ["P", "6c", 0, 0, 0.4323]], "relaxed_in": "r²SCAN+rVV10", "starting_structure": "a calculated one from the Open Quantum Materials Database"}, "values": {"sites": {"Sn1": {"Vzz_1e21_V_per_m2": -5.24, "asymmetry": 0.0}, "Sn2": {"Vzz_1e21_V_per_m2": 0.75, "asymmetry": 0.0}, "Sb": {"Vzz_1e21_V_per_m2": 8.28, "asymmetry": 0.0, "Vzz_axis": "along c", "isotope": "121Sb", "quadrupole_coupling_size_MHz": 109, "highest_NQR_line_MHz": 32.6}, "P": {"Vzz_1e21_V_per_m2": -1.05, "asymmetry": 0.0}}}, "ground_state": {"method": "r²SCAN+rVV10", "program": "dft", "energy_above_hull_meV_per_atom": 49, "magnetic_order": "none"}, "notes_on_the_results": {"notes": ["By Löwdin's projections, Sb's p orbital along the axis of Vzz holds 1.11 electrons, and the two across it 1.18 each on average. These counts move charge from anions to cations, so they compare only between sites with like neighbours, and to about 0.03 electron. In our tests an imbalance of under 0.2 electron followed the gradient poorly.", "At Sn1, Sn2 and P, a coarser mesh of k-points may change the gradient by up to a quarter, or by 0.04 × 10²¹ V/m² where it is small."]}, "run_times": {"this_property": ["r²SCAN+rVV10 single point with electric field gradients, 2 runs (7 atoms): 6 s (1,250 k-points) and 11 s (2,646 k-points) on 16 vCPUs (AMD EPYC).", "r²SCAN+rVV10 single point (7 atoms, 675 k-points): 26 s on 4 vCPUs (AMD EPYC).", "Together these used 6.3 vCPU-minutes."]}}